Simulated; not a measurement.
{"formula": "TiGeO4", "space_group": "I-4m2", "property": "Raman spectrum", "method": {"name": "harmonic modes at Γ, from force constants, Born charges and Raman tensors by perturbation theory in r²SCAN, with Placzek's formula for a powder's areas at 532 nm and 300 K, off resonance", "program": "The DFT code, with our own scripts for the modes, their symmetries and their areas", "known_error": "In our tests on 40 insulators, half of 110 measured Raman lines were met within 1.4%, and nine in ten within 7%; the line of largest area was the one that is measured strongest in 8 of 10 crystals (whose spectra we took from memory), and no efficiency was set against a measured one."}, "notes": ["Strongest means of largest area. Widths aren't calculated, and a narrow line may stand taller.", "Only a few kinds of bond are examined in naming a mode's motion, so it may also stretch others.", "Stability away from Γ wasn't calculated.", "The remaining notes are on the crystal's structure and ground state.", "The gap in r²SCAN is typically 20 to 30% too narrow, by our tests."], "caution": "Some of these results are doubtful; see the notes after them.", "structure": {"cell": {"a": 3.702, "c": 9.611}, "sites": [["Ti", "2a", 0, 0, 0], ["Ge", "2c", 0, 0.5, 0.25], ["O", "4e", 0, 0, 0.2089], ["O", "4f", 0, 0.5, 0.0539]], "relaxed_in": "r²SCAN", "starting_structure": "a calculated one from the Alexandria database"}, "values": {"lines_allowed_by_symmetry": 10, "strongest_line_cm-1": 195, "strongest_line_percent_of_area": 27, "strongest_line_efficiency_1e-9_per_cm_per_sr": 360, "total_efficiency_1e-9_per_cm_per_sr": 1300, "lines": [{"frequency_cm-1": 195, "symmetry": "E", "area_percent_of_strongest": 100, "kinetic_energy_and_motion": "Ti 43%, Ge 38%, O 20%"}, {"frequency_cm-1": 245, "symmetry": "E", "area_percent_of_strongest": 15, "kinetic_energy_and_motion": "O 83%"}, {"frequency_cm-1": 322, "symmetry": "E", "area_percent_of_strongest": 37, "kinetic_energy_and_motion": "O 74%"}, {"frequency_cm-1": 404, "symmetry": "B2", "area_percent_of_strongest": 50, "kinetic_energy_and_motion": "Ge 55%, Ti 37%"}, {"frequency_cm-1": 463, "symmetry": "B2", "area_percent_of_strongest": 12, "kinetic_energy_and_motion": "O 60%, Ti 36%; stretches Ti–O"}, {"frequency_cm-1": 522, "symmetry": "E", "area_percent_of_strongest": 68, "kinetic_energy_and_motion": "O 91%; stretches Ti–O"}, {"frequency_cm-1": 546, "symmetry": "A1", "area_percent_of_strongest": 49, "kinetic_energy_and_motion": "O 100%; stretches Ti–O"}, {"frequency_cm-1": 574, "symmetry": "A1", "area_percent_of_strongest": 23, "kinetic_energy_and_motion": "O 100%; stretches Ge–O"}, {"frequency_cm-1": 595, "symmetry": "B2", "area_percent_of_strongest": 4, "kinetic_energy_and_motion": "O 98%; stretches Ge–O"}, {"frequency_cm-1": 762, "symmetry": "E", "area_percent_of_strongest": 17, "kinetic_energy_and_motion": "O 98%; stretches Ge–O"}], "optical_modes_by_where_symmetry_allows_them": {"Raman": "2A1", "Raman and infrared": "3B2 + 5E"}, "mean_electronic_permittivity": 4.86}, "ground_state": {"method": "r²SCAN", "program": "dft", "energy_above_hull_meV_per_atom": 57, "magnetic_order": "none"}, "notes_on_the_results": {"notes": ["The line at 522 cm⁻¹ is 68% as strong as the strongest, so the calculation's error could make them change places.", "For the three strongest lines, the sites with at least 15% of the kinetic energy are: Ti (43%) and Ge (38%) in the E line at 195 cm⁻¹; O2 (60%) and O1 (31%) in the E line at 522 cm⁻¹; Ge (55%) and Ti (37%) in the B2 line at 404 cm⁻¹. An element's sites are numbered in the structure's order.", "Polar modes are given at their transverse frequencies, with only the Raman area that is scattered within about 15 cm⁻¹ of those. Their longitudinal and oblique waves scatter at other frequencies, up to 846 cm⁻¹, and are left out of the lines, the total and the shares."]}, "run_times": {"this_property": ["r²SCAN DFPT Γ-point phonons, permittivity and Born charges with their ground state (6 atoms, 147 k-points, further k-points of its own for the field's response): 23 s on 4 vCPUs (AMD EPYC).", "r²SCAN DFPT Raman tensors and χ⁽²⁾ with their ground state (6 atoms, 5×5×5 k-mesh, 6×6×6 k-mesh for the density and further k-points of its own for the field's response): 17 s on 16 vCPUs (AMD EPYC).", "Together these used 6.1 vCPU-minutes."]}}